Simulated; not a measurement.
{"formula": "LaMgFeAl2", "space_group": "P4/mmm", "property": "relaxed structure and formation energy", "method": {"name": "r²SCAN", "program": "dft", "known_error": "On magnetic metals in our tests, it missed measured formation enthalpies by 0.08 eV per atom and volumes by 2% on average. Its competing phases and elements may have used any of our builds. Put on one zero, their energies agreed within 0.13 meV per atom in nine of ten, but about one magnetic run in fifty ended in another state."}, "notes": ["A learned potential took the relaxation's first steps, and DFT finished it. No distortion of lower symmetry was looked for, except any that an order of spins or orbitals brings, so the crystal may be unstable against one.", "The hull is built from a list of measured and predicted phases of these elements, in the same method. Most of those were relaxed by a learned potential and then loosely by DFT, which in a few left the potential's cell as it was.", "In our tests the cohesive energies of 22 transition metals missed by 0.4 eV per atom on average, and a compound carries its elements' errors in proportion.", "The states at the Fermi level are averaged over about 0.1 eV.", "Our list of phases has no other structure of this formula, so none was compared.", "r²SCAN puts the magnetic metals Cr, Fe and Co too low in energy beside many of their compounds, so one that has been made can seem unstable, most of all where that element is among its competing phases. In our tests, the formation energies of CoSb, Co₂P, Zr₂Co, HfCo₂, FeGe, FeSi and Cr₃Si lay about 0.1 to 0.2 eV per atom above measured ones, but those of Pt's alloys with Cr or Fe (CrPt₃, FePt, FePt₃ and Fe₃Pt) lay about as far below.", "r²SCAN can give a metal moments that are too large, or that the real one lacks, and can choose the wrong order."], "values": {"formation_energy_eV_per_atom": -0.196, "energy_above_hull_meV_per_atom": 150, "cohesive_energy_eV_per_atom": 3.69, "band_gap_eV": 0.0, "states_at_fermi_level_per_eV_per_atom": 0.31, "unenhanced_sommerfeld_coefficient_mJ_per_K2_per_mol_of_atoms": 0.72, "density_g_per_cm3": 4.33, "volume_Å3_per_atom": 20.94, "magnetic_order": "antiferromagnetic", "kind_of_order_is_decided_in_this_method": true, "net_moment_μB_per_formula_unit": 0.0, "dimensions_of_bonding": 3, "is_polar": false, "nearest_neighbours_Å": {"Fe–Al": 2.33, "Mg–Fe": 2.41, "La–Mg": 3.29}, "neighbours": {"La": "4 Mg at 3.29 Å and 8 Al at 3.35 Å [cuboctahedron]", "Mg": "2 Fe at 2.41 Å (180° apart) and 4 La at 3.29 Å", "Fe": "4 Al at 2.33 Å and 2 Mg at 2.41 Å", "Al": "2 Fe at 2.33 Å (180° apart), 4 Al at 3.29 Å, 4 La at 3.35 Å and 4 Mg at 3.35 Å"}, "lowest_mixture_of_other_formulas": [{"formula": "LaAl2", "space_group": "Fd-3m", "share_of_atoms": 0.5, "formation_energy_eV_per_atom": -0.541, "structure_is_from": "the Materials Project"}, {"formula": "Fe3Al", "space_group": "R-3m", "share_of_atoms": 0.267, "formation_energy_eV_per_atom": -0.188, "structure_is_from": "our own calculations"}, {"formula": "La2Mg17", "space_group": "P6_3/mmc", "share_of_atoms": 0.173, "formation_energy_eV_per_atom": -0.093, "structure_is_from": "the Materials Project"}, {"formula": "LaMg3", "space_group": "Fm-3m", "share_of_atoms": 0.061, "formation_energy_eV_per_atom": -0.152, "structure_is_from": "the Materials Project"}], "energy_above_that_mixture_meV_per_atom": 150}, "structure": {"cell": {"a": 4.656, "c": 4.83}, "sites": [["La", "1a", 0, 0, 0], ["Mg", "1c", 0.5, 0.5, 0], ["Fe", "1d", 0.5, 0.5, 0.5], ["Al", "2e", 0, 0.5, 0.5]], "relaxed_in": "r²SCAN", "before_relaxation": {"source": "a calculated one from the Alexandria database", "space_group": "P4/mmm", "cell": {"a": 4.614, "c": 4.8}, "sites": [["La", "1a", 0, 0, 0], ["Mg", "1c", 0.5, 0.5, 0], ["Fe", "1d", 0.5, 0.5, 0.5], ["Al", "2e", 0, 0.5, 0.5]]}}, "notes_on_the_results": {"notes": ["The formation energy is relative to double hcp La, hcp Mg, ferromagnetic bcc Fe and fcc Al."]}, "run_times": {"relaxation_and_ground_state": ["The learned potential PET-OMat, first guess at the structure, which DFT may not use (5 atoms): 8 s on 4 vCPUs (AMD EPYC).", "r²SCAN single point, 19 runs: from 5 s (5 atoms, 320 k-points, light settings) to 26 s (5 atoms, 864 k-points, spin-polarised) on 4 vCPUs (Intel Xeon), summing to 3.9 min.", "r²SCAN single point (10 atoms, 432 k-points, spin-polarised): 10 s on 16 vCPUs (Intel Xeon).", "r²SCAN relaxation, 2 runs (5 atoms, 360 k-points, spin-polarised, 5 steps): 13 to 25 s each on 4 vCPUs (Intel Xeon).", "r²SCAN relaxation, 2 runs (10 atoms, spin-polarised): 14 s (200 k-points, 5 steps) and 14 s (192 k-points, 6 steps) on 16 vCPUs (Intel Xeon).", "r²SCAN single point with band energies (10 atoms, 432 k-points, bands at 106 k-points, spin-polarised): 17 s on 16 vCPUs (Intel Xeon).", "Together these used 33 vCPU-minutes."]}}